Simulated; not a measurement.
{"formula": "LaOsGeSi", "space_group": "P2_1/m", "property": "Bader charges", "method": {"name": "r²SCAN, with Bader's analysis of the density", "program": "our DFT code", "known_error": "In our tests on over 100 crystals, our DFT code's and VASP's mean charges of an element differed by 0.01 e in the median, and by about 0.3 e at most, in perchlorates, where our DFT code's match a calculation with all the electrons."}, "notes": ["A Bader charge is not an oxidation state: in a salt it's usually smaller, and in an alloy it also counts how the atoms share the space.", "Our own script averages the atoms' charges, and gives any maximum of the density on a bond between two like atoms of a non-metal or metalloid to those atoms.", "Electrons between the atoms, as in an electride, count as an atom's unless the density has a maximum there.", "The values leave out spin–orbit coupling."], "structure": {"cell": {"a": 4.515, "b": 4.256, "c": 8.471, "beta": 102.45}, "sites": [["La", "2e", 0.1048, 0.25, 0.207], ["Os", "2e", 0.379, 0.25, 0.6062], ["Ge", "2e", 0.4433, 0.25, 0.9021], ["Si", "2e", 0.8298, 0.25, 0.5014]], "relaxed_in": "r²SCAN", "starting_structure": "a calculated one from the Open Quantum Materials Database"}, "values": {"mean_charges_e": {"La": 1.51, "Os": -1.57, "Ge": -0.69, "Si": 0.75}, "mean_basin_volumes_Å3": {"La": 21.6, "Os": 23.0, "Ge": 23.3, "Si": 11.7}}, "ground_state": {"method": "r²SCAN", "program": "our DFT code", "energy_above_hull_meV_per_atom": 0, "magnetic_order": "none"}, "run_times": {"this_property": ["Our DFT code, r²SCAN single point with Bader charges (8 atoms, 528 k-points): 14 s on 16 vCPUs (Intel Xeon)."]}}